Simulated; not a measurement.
{"formula": "NbAsPCl13", "space_group": "Cmc2_1", "property": "orbital make-up of the electronic states", "method": {"name": "r²SCAN+rVV10, with Löwdin's projections of the states", "program": "our DFT code", "known_error": "In our tests on 61 crystals, our DFT code and VASP agreed within 0.05 eV on a centre and 1 point on a share nine times in ten, but another choice of orbitals often changes a share by 10 to 60% of itself, and typically moves a centre by 0.1 eV, or by 0.3 for an early metal's d and 0.7 for a metal's p."}, "notes": ["Our DFT code projects the states on free atoms' orbitals, made orthogonal by Löwdin's method, and our own script averages over energy, so counts and shares are approximate.", "A shell's centre is the mean energy of the middle 80% of its filled states, over all its element's atoms, and its marks are the means around their 10% and 90% points. Its count includes its share of the bonds, so a formally empty shell has one too.", "Energies are from the valence-band top, and states are counted down to −17 eV. A shell may have gaps between its marks, so its centre is a mean and needn't be a level. Weight in a distant band can pull a mark far out, and the centre too.", "The shares of the highest filled and the lowest empty state are means over any states that are degenerate with them. Those within 0.3 eV can differ, since a flatter band nearby can outweigh that state.", "The rest of the states lies in shells that aren't named, such as most elements' outer s, or in no orbital, as between the atoms. Most metals' empty p shells aren't projected on, so their neighbours' counts and shares take in part of that weight.", "The remaining notes are on the crystal's structure and ground state.", "In a crystal of molecules, the gap in r²SCAN+rVV10 was typically 35 to 45% narrower than by G₀W₀ in our tests."], "values": {"filled_shells": {"Nb 4d": {"electrons_per_atom": 3.4, "centre_eV": null, "lower_mark_eV": null, "upper_mark_eV": -2.3}, "As 4s": {"electrons_per_atom": 1.8, "centre_eV": -8.97, "lower_mark_eV": -15.7, "upper_mark_eV": -0.4}, "As 4p": {"electrons_per_atom": 2.3, "centre_eV": null, "lower_mark_eV": null, "upper_mark_eV": -0.9}, "P 3p": {"electrons_per_atom": 2.5, "centre_eV": null, "lower_mark_eV": null, "upper_mark_eV": -6.3}, "Cl 3p": {"electrons_per_atom": 5.3, "centre_eV": -2.14, "lower_mark_eV": -4.9, "upper_mark_eV": -0.4}}, "shares_within_0.3_eV_of_the_valence_band_top_percent": {"Cl 3p": 91, "As 4s": 4, "As 4p": 4, "the rest": 1}, "shares_within_0.3_eV_of_the_conduction_band_bottom_percent": {"Nb 4d": 66, "Cl 3p": 29, "As 4p": 1, "the rest": 4}, "shares_of_the_highest_filled_state_percent": {"Cl 3p": 77, "As 4s": 11, "As 4p": 10, "Nb 4d": 1, "the rest": 1}, "shares_of_the_lowest_empty_state_percent": {"Nb 4d": 65, "Cl 3p": 28, "P 3p": 1, "the rest": 6}}, "structure": {"cell": {"a": 9.906, "b": 15.733, "c": 11.374}, "sites": [["Nb", "4a", 0, 0.2117, 0], ["As", "4a", 0, 0.4559, 0.1475], ["P", "4a", 0, 0.1336, 0.4655], ["Cl", "4a", 0, 0.0915, 0.1251], ["Cl", "4a", 0, 0.1323, 0.6366], ["Cl", "4a", 0, 0.251, 0.4118], ["Cl", "4a", 0, 0.3334, 0.88], ["Cl", "4a", 0, 0.4443, 0.3411], ["Cl", "8b", 0.1606, 0.0761, 0.4067], ["Cl", "8b", 0.1679, 0.454, 0.6328], ["Cl", "8b", 0.1693, 0.1492, 0.8842], ["Cl", "8b", 0.1695, 0.2749, 0.1213]], "relaxed_in": "r²SCAN+rVV10", "starting_structure": "a measured one from the Crystallography Open Database"}, "ground_state": {"method": "r²SCAN+rVV10", "program": "our DFT code", "energy_above_hull_meV_per_atom": 6, "magnetic_order": "none"}, "notes_on_the_results": {"notes": ["Part of Nb 4d lies far down, among the s bands, which pull its lower mark down to −11.2 eV, and can pull its centre too, which comes out at −3.46 eV, so neither is given as a value.", "Part of As 4p lies far down, among the s bands, which pull its lower mark down to −14.4 eV, and can pull its centre too, which comes out at −4.63 eV, so neither is given as a value.", "Part of P 3p lies far down, among the s bands, which pull its lower mark down to −16.7 eV, and can pull its centre too, which comes out at −10.16 eV, so neither is given as a value.", "The remaining notes are on the crystal's structure and ground state.", "Its volume ends 8% smaller than in the measured structure from which it began. The calculation leaves out thermal and zero-point expansion."]}, "run_times": {"this_property": ["Our DFT code, r²SCAN+rVV10 single point with density of states (32 atoms, 3×3×3 k-mesh, 245-point k-mesh for the density of states): 3.6 min on 16 vCPUs (Intel Xeon)."]}}